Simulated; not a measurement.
{"formula": "Na4Mn3TaS8", "space_group": "R-3m", "property": "magnetic ground state among collinear orders", "method": {"name": "r²SCAN", "program": "dft", "known_error": "On metals of V to Ni other than oxides and halides in our tests, it told rightly whether a magnet has a net moment or is an antiferromagnet in 82 of 96, made strong magnets' net moments 14% too large on average, and gave moments to 13 of 22 that have no magnetic order. Its competing phases and elements may have used any of our builds. Put on one zero, their energies agreed within 0.13 meV per atom in nine of ten, but about one magnetic run in fifty ended in another state."}, "notes": ["The moments are spins alone, and a site's is that within a sphere whose radius is about 0.4 of its atom's shortest bond.", "A label such as S2 counts that element's sites, in the structure's order.", "The values with spin–orbit coupling rest on a further run, with no atom moved and the spins started along c. All the others leave it out.", "The polarisation is averaged over about 0.1 eV.", "Moments that are too large can reverse the polarisation's sign, as they do in iron.", "In our tests r²SCAN made most magnetic metals' net moments too large, a few by over half. A weak moment can be several times too large, and even a large one may not be real.", "Without a U, r²SCAN can turn an insulating sulfide or selenide with moments into a metal, as r²SCAN did GaV₄S₈ in our tests, though most such metals had no gap in HSE06 either."], "caution": "Some of these results are doubtful; see the notes after them.", "values": {"magnetic_order": "ferrimagnetic", "kind_of_order_is_decided_in_this_method": false, "net_moment_μB_per_formula_unit": 4.65, "magnetisation_T": 0.18, "site_moments_μB": {"Mn": [4.13, -4.11], "Ta": 0.07, "S2": [0.04, 0.0]}, "spin_polarisation_at_fermi_level_percent": 37, "with_spin_orbit": {"sizes_of_spin_moments_μB": {"Mn": 4.12}, "net_spin_moment_μB_per_formula_unit": 4.56}, "without_it_on_the_same_k_points": {"sizes_of_spin_moments_μB": {"Mn": 4.12}, "net_spin_moment_μB_per_formula_unit": 4.56}, "list_of_orders": [{"order": "the ground state's order (spins opposed in 2/3 of the Mn–Mn pairs at 3.69 Å and 2/3 at 6.83 Å)", "energy_meV_per_magnetic_atom": -2.7}, {"order": "spins opposed in 2/3 of the Mn–Mn pairs at 3.69 Å and 1/3 at 6.83 Å", "energy_meV_per_magnetic_atom": -1.1}, {"order": "parallel spins", "energy_meV_per_magnetic_atom": 0}, {"order": "spins opposed in none of the Mn–Mn pairs at 3.69 Å and all at 6.83 Å", "energy_meV_per_magnetic_atom": 5.7}]}, "structure": {"cell": {"a": 7.385, "c": 19.463}, "sites": [["Na", "3a", 0, 0, 0], ["Na", "9e", 0.5, 0, 0], ["Mn", "9d", 0.5, 0, 0.5], ["Ta", "3b", 0, 0, 0.5], ["S", "6c", 0, 0, 0.2317], ["S", "18h", 0.1596, 0.8404, 0.5716]], "relaxed_in": "r²SCAN", "starting_structure": "a calculated one from the Alexandria database"}, "ground_state": {"method": "r²SCAN", "program": "dft", "energy_above_hull_meV_per_atom": 29}, "notes_on_the_results": {"notes": ["By their coarse meshes of k-points, the list's energies can be several meV off.", "The magnetic order is undecided, since the lowest states are too close to rank with confidence. One of them has opposed spins and no net moment, and the values are for another. Spins are opposed in 2/3 of the Mn–Mn pairs at 3.69 Å.", "This is the lowest state found from eight collinear starts. The list's distances and energies, per Mn, are from rougher runs with fewer k-points, on the structure relaxed from parallel spins. With the full k-points, and relaxed only where that promised a gain, this state lies 1.0 meV per Mn below parallel spins. Relaxing this order promised next to no gain, so its structure is the one to which the parallel start relaxed. The list leaves out further states, from +27 up.", "It isn't a half-metal: the minority spin has a gap of 0.39 eV, but the Fermi level lies 0.27 eV below it."]}}